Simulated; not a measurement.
{"formula": "LaAg8In3", "space_group": "P3m1", "property": "Bader charges", "method": {"name": "r²SCAN, with Bader's analysis of the density", "program": "our DFT code", "known_error": "In our tests on over 100 crystals, our DFT code's and VASP's mean charges of an element differed by 0.01 e in the median, and by about 0.3 e at most, in perchlorates, where our DFT code's match a calculation with all the electrons."}, "notes": ["Sites are numbered by element in the order of the structure's list, and are given only where an element's atoms differ by 0.05 e or more.", "A Bader charge is not an oxidation state: in a salt it's usually smaller, and in an alloy it also counts how the atoms share the space.", "Our own script averages the atoms' charges, and gives any maximum of the density on a bond between two like atoms of a non-metal or metalloid to those atoms.", "Electrons between the atoms, as in an electride, count as an atom's unless the density has a maximum there."], "structure": {"cell": {"a": 5.603, "c": 9.114}, "sites": [["La", "1a", 0, 0, 0], ["Ag", "1b", "1/3", "2/3", 0.0731], ["Ag", "1b", "1/3", "2/3", 0.5698], ["Ag", "3d", 0.1639, 0.8361, 0.3247], ["Ag", "3d", 0.5027, 0.4973, 0.8136], ["In", "1a", 0, 0, 0.6192], ["In", "1c", "2/3", "1/3", 0.1446], ["In", "1c", "2/3", "1/3", 0.5121]], "relaxed_in": "r²SCAN", "starting_structure": "a calculated one from the Alexandria database"}, "values": {"mean_charges_e": {"La": 1.5, "Ag": -0.25, "In": 0.16}, "charges_of_unlike_sites_e": {"Ag1": -0.35, "Ag2": -0.16, "Ag3": -0.22, "Ag4": -0.28, "In1": 0.17, "In2": 0.0, "In3": 0.32}, "mean_basin_volumes_Å3": {"La": 22.2, "Ag": 19.4, "In": 23.5}}, "ground_state": {"method": "r²SCAN", "program": "our DFT code", "energy_above_hull_meV_per_atom": 91, "magnetic_order": "none"}, "run_times": {"this_property": ["Our DFT code, r²SCAN single point with Bader charges (12 atoms, 450 k-points): 47 s on 4 vCPUs (AMD EPYC)."]}}